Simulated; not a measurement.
{"formula": "LaSn2", "space_group": "Cmmm", "property": "Bader charges", "method": {"name": "r²SCAN, with Bader's analysis of the density", "program": "our DFT code", "known_error": "In our tests on over 100 crystals, our DFT code's and VASP's mean charges of an element differed by 0.01 e in the median, and by about 0.3 e at most, in perchlorates, where our DFT code's match a calculation with all the electrons."}, "notes": ["Sites are numbered by element in the order of the structure's list, and are given only where an element's atoms differ by 0.05 e or more.", "A Bader charge is not an oxidation state: in a salt it's usually smaller, and in an alloy it also counts how the atoms share the space.", "Our own script averages the atoms' charges, and gives any maximum of the density on a bond between two like atoms of a non-metal or metalloid to those atoms.", "Electrons between the atoms, as in an electride, count as an atom's unless the density has a maximum there.", "The values leave out spin–orbit coupling."], "values": {"mean_charges_e": {"La": 1.35, "Sn": -0.68}, "charges_of_unlike_sites_e": {"Sn1": -0.58, "Sn2": -0.54, "Sn3": -0.79}, "mean_basin_volumes_Å3": {"La": 24.1, "Sn": 32.5}}, "structure": {"cell": {"a": 4.518, "b": 16.926, "c": 4.662}, "sites": [["La", "4i", 0, 0.3576, 0], ["Sn", "2a", 0, 0, 0], ["Sn", "2c", 0.5, 0, 0.5], ["Sn", "4j", 0, 0.1921, 0.5]], "relaxed_in": "r²SCAN", "starting_structure": "a calculated one from the Materials Project"}, "ground_state": {"method": "r²SCAN", "program": "our DFT code", "energy_above_hull_meV_per_atom": 15, "magnetic_order": "none"}, "run_times": {"this_property": ["Our DFT code, r²SCAN single point with Bader charges (6 atoms, 540 k-points): 16 s on 4 vCPUs (AMD EPYC)."]}}